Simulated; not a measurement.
{"conductor": "Ta2N (anti-CdI2 type)", "space_group": "P-3m1 (164)", "shape": "a free-standing wire along [10-10]", "atoms_in_the_bare_cut's_repeat": "Ta4N2", "nominal_diameter_nm_at_r²SCAN's_lattice": 0.44, "series": ["The wires of Ta2N (anti-CdI2 type) along [10-10]"], "about": "The ballistic conductance counts the channels that are open along the current, with the atoms at rest. It's the most that this perfect periodic structure could pass, with ideal contacts, and isn't a resistivity: a real line conducts far less once it's longer than a mean free path, and roughness can scatter its surface's states most.", "method": "Plane-wave PAW DFT in VASP, in r²SCAN, PBEsol, RPBE and PBEsol+SOC, at 450 eV, with the datasets N and Ta_pv, about 11 Å of vacuum and no dipole correction. The structure is r²SCAN's, and in PBEsol and RPBE it's scaled evenly to that method's own bulk volume, without being relaxed again. PBEsol+SOC adds spin–orbit coupling to PBEsol's converged potential, without further self-consistency. The self-consistent run, which gives the work function, has a Gaussian smearing of 0.06 eV, and k-points that span 60 Å or more. In its fixed potential we took the bands and their slopes at 57 k-points in r²SCAN, on a mesh that is 6 times as fine near the Fermi level. Our own script then continued each level linearly across its cell of that mesh, found the chemical potential at 300 K, and averaged the number of open channels over the electrons' energies. The bulk's values are calculated likewise, along the same direction. The nominal diameter and cross-section are those of a cylinder that holds the conductor's atoms at the bulk's mean volume for an atom. The excess energy is at 0 K, over as much of the bulk crystal as its atoms make. 1 fΩ m² is 10⁻¹⁵ Ω m², and one quantum is 77.5 µS.", "structure_found_by": "Of the round cuts of about this diameter through the crystal, we took the one that breaks the fewest bonds for its girth and keeps near the formula, by a count of bonds and not by DFT. It keeps r²SCAN's bulk lattice along its axis, in the shortest repeat. PBEsol relaxed all its atoms, both as cut and from a shaken start with no symmetry. The shaken one ended no lower, to within 4 meV, so r²SCAN then relaxed the other. Longer repeats and other packings weren't searched, so it needn't be the lowest form, and a real wire might reconstruct or break up. r²SCAN's relaxation has 0.1 eV of smearing, and k-points that span 80 Å or more. With those it also tried a start with parallel moments and one with mixed signs. The cell is 0.042 eV lower with moments, so it was relaxed again with them, and the other methods start from those. Each method's final run also started from larger moments, whose state is taken, with no further relaxation, if it's over 3 meV lower. r²SCAN was also searched again with its final run's settings, from parallel and mixed moments, and the lowest settled state is taken if it's over 3 meV lower, in that method alone and with no further relaxation. A gain of under 30 meV must also pass 3 meV on denser k-points. Another magnetic order may be lower still.", "tests": "Our sums gave free electrons' exact conductance within 1% in one, two and three dimensions, but they can miscount at a node or a small gap, usually upwards, unless the mesh there is very fine. Several metals' bulk conductances are within about 1% of those that a second code, our DFT code, gave by another method, and CoSi's and CuAl2's within 3%. A finer mesh moved most tested bulks' by at most about 1%. In six wires, of Cu, Ru, Mo, NiAl, CoSi and NbAs, a cutoff of 600 eV, 5 Å more vacuum or denser k-points in the self-consistent run moved r²SCAN's conductance by at most 1.3%, its excess energy by 0.2% and its work function by 0.09 eV (2%). Two other settings matter more. ", "lab_check": "The conductance hasn't been checked against measurements. The work functions missed our check, on 24 clean faces of ten elements, in films of 1.5 nm or more, against Derry, Kern and Worth's recommended values (as arXiv:1902.07811 quotes them). On average r²SCAN's were 0.28 eV (5.9%) off, PBEsol's 0.20 eV (4.2%) and RPBE's 0.41 eV (8.7%), mostly too low, where our mark was 5%. Their changes between faces were 38 to 43% off, against a mark of 35%, though about 89% had the right sign.", "doubts": ["Some of these results are doubtful; see the notes after them."], "results": {"r²SCAN": {"ballistic_conductance_along": {"[10-10]": {"in_quanta_of_2e2_over_h": 0.111, "per_area_of_the_cross_section_per_fOhm_m2": 0.0571, "the_bulk's_per_fOhm_m2": 0.706, "over_the_bulk's": 0.0808, "quanta_with_the_chemical_potential_shifted_by_eV": {"-0.2": 1.52, "-0.1": 0.853, "+0.1": 0.481, "+0.2": 1.89}, "conductivity_over_the_bulk's_if_all_states_had_one_lifetime": 0.0389}}, "gap_eV": 0.16, "density_of_states_at_the_chemical_potential_per_eV_and_atom_of_the_conductor": 0.0954, "the_bulk's_density_of_states": 0.38, "work_function_eV": 3.23, "excess_energy_eV_per_atom": 2.367, "excess_energy_per_nominal_surface_J_m2": 3.11, "moments_in_the_atoms'_spheres_muB": {"least": 0.04, "most": 0.17, "sum": 0.76}}, "PBEsol": {"lengths_scaled_by": 0.9957, "ballistic_conductance_along": {"[10-10]": {"in_quanta_of_2e2_over_h": 4.9, "per_area_of_the_cross_section_per_fOhm_m2": 2.54, "the_bulk's_per_fOhm_m2": 0.697, "over_the_bulk's": 3.65, "quanta_with_the_chemical_potential_shifted_by_eV": {"-0.2": 4.11, "-0.1": 4.04, "+0.1": 4.15, "+0.2": 2.16}, "conductivity_over_the_bulk's_if_all_states_had_one_lifetime": 3.39}}, "density_of_states_at_the_chemical_potential_per_eV_and_atom_of_the_conductor": 1.02, "the_bulk's_density_of_states": 0.377, "work_function_eV": 3.79, "excess_energy_eV_per_atom": 2.478, "excess_energy_per_nominal_surface_J_m2": 3.28, "moments_in_the_atoms'_spheres_muB": "none"}, "RPBE": {"lengths_scaled_by": 1.009, "ballistic_conductance_along": {"[10-10]": {"in_quanta_of_2e2_over_h": 1.04, "per_area_of_the_cross_section_per_fOhm_m2": 0.525, "the_bulk's_per_fOhm_m2": 0.682, "over_the_bulk's": 0.769, "quanta_with_the_chemical_potential_shifted_by_eV": {"-0.2": 2.86, "-0.1": 1.83, "+0.1": 1.9, "+0.2": 2.1}, "percent_in_the_up_spin": 8, "conductivity_over_the_bulk's_if_all_states_had_one_lifetime": 0.444}}, "density_of_states_at_the_chemical_potential_per_eV_and_atom_of_the_conductor": 0.808, "the_bulk's_density_of_states": 0.4, "work_function_eV": 3.37, "excess_energy_eV_per_atom": 2.083, "excess_energy_per_nominal_surface_J_m2": 2.68, "moments_in_the_atoms'_spheres_muB": {"least": 0.04, "most": 0.19, "sum": 0.84}, "another_state_of_the_spins": {"from": "the relaxation's own state, so the values above are from larger starting moments", "the_cell's_energy_over_the_state_above_eV": 0.013, "moments_muB": "none", "check": "With k-points that span 150 Å, starting from larger moments lowered the cell by 11.35 meV at best, perhaps in another state. That is over 3 meV, so the lower state is taken.", "conductance_per_area_per_fOhm_m2": {"[10-10]": 2.48}}}, "PBEsol+SOC": {"lengths_scaled_by": 0.9957, "ballistic_conductance_along": {"[10-10]": {"in_quanta_of_2e2_over_h": 4.48, "per_area_of_the_cross_section_per_fOhm_m2": 2.33, "the_bulk's_per_fOhm_m2": 0.659, "over_the_bulk's": 3.53, "quanta_with_the_chemical_potential_shifted_by_eV": {"-0.2": 3.59, "-0.1": 3.75, "+0.1": 2.92, "+0.2": 2.05}, "conductivity_over_the_bulk's_if_all_states_had_one_lifetime": 2.95}}, "density_of_states_at_the_chemical_potential_per_eV_and_atom_of_the_conductor": 1.13, "the_bulk's_density_of_states": 0.367}}, "agreement_on_the_conductance_per_area": {"[10-10]": {"range_across_methods_as_percent_of_their_mean": 182, "it_is": "above the bulk's in some methods, and below it in others"}}, "inside_the_wire": {"about": "In r²SCAN.", "a_bond_joins_atoms_of_the_ideal_cut_within_A": 2.61, "percent_of_the_bulk's_bonds_lost": 33, "mean_change_in_a_bond's_length_percent": -2.5, "widest_distance_across_between_nuclei_A": 2.3, "percent_of_atoms_that_lost_a_bond": 100}, "structure_in_r²SCAN": {"repeat_A": [[5.3267, 0.0, 0.0]], "currents'_directions": {"[10-10]": [1.0, 0.0, 0.0]}, "atoms_A": [["N", 0.0, 2.365, 6.062], ["N", 2.663, 4.635, 6.062], ["Ta", 1.698, 2.858, 5.108], ["Ta", 3.629, 2.857, 7.016], ["Ta", 4.361, 4.143, 5.108], ["Ta", 0.965, 4.142, 7.016]], "their_moments_muB": [0.04, 0.04, 0.18, 0.18, 0.18, 0.18]}, "notes_on_the_results": {"doubts": ["It has moments in r²SCAN, unlike the bulk in these runs. r²SCAN tends to overestimate a metal's moments, so they may be too large or spurious.", "The methods differ by over half on the largest moment, which is part of their spread.", "In r²SCAN it has a gap, so only thermal carriers conduct, and their number is very unsure, as these functionals usually underestimate gaps. The work function is then counted from within that gap.", "In RPBE the conductance changes by over half within 0.1 eV of the chemical potential, so a small error in the levels would move it much.", "In RPBE two starts ended in different states of the spins. "]}, "run_times": ["r²SCAN relaxation of a bulk crystal, in VASP, 2 runs (3 atoms): 51 to 266 s each on 16 vCPUs (AMD EPYC).", "r²SCAN bands of a bulk crystal, in VASP (3 atoms): 279 s on 32 vCPUs (Intel Xeon).", "PBEsol relaxation of a bulk crystal, in VASP, 2 runs (3 atoms): 14 to 103 s each on 16 vCPUs (AMD EPYC).", "PBEsol bands of a bulk crystal, in VASP (3 atoms): 78 s on 32 vCPUs (AMD EPYC).", "RPBE relaxation of a bulk crystal, in VASP, 2 runs (3 atoms): 65 to 81 s each on 16 vCPUs (AMD EPYC).", "RPBE bands of a bulk crystal, in VASP (3 atoms): 139 s on 32 vCPUs (AMD EPYC).", "PBEsol bands with spin–orbit coupling of a bulk crystal, in VASP (3 atoms): 361 s on 32 vCPUs (Intel Xeon).", "PBEsol relaxation of a wire, in VASP, 2 runs (6 atoms): 57 to 70 s each on 16 vCPUs (AMD EPYC, Intel Xeon).", "r²SCAN relaxation of a wire, in VASP, 2 runs (6 atoms): 173 to 355 s each on 16 vCPUs (AMD EPYC, Intel Xeon).", "r²SCAN single point of a wire, in VASP, 5 runs (6 atoms): 131 to 830 s each on 16 vCPUs (AMD EPYC, Intel Xeon).", "r²SCAN relaxation of a wire, in VASP, which ended unfinished (6 atoms): 592 s on 16 vCPUs (Intel Xeon).", "r²SCAN bands of a wire, in VASP (6 atoms): 892 s on 16 vCPUs (Intel Xeon).", "r²SCAN single point of a bulk crystal, in VASP (3 atoms): 341 s on 16 vCPUs (AMD EPYC).", "PBEsol bands of a wire, in VASP (6 atoms): 342 s on 16 vCPUs (Intel Xeon).", "PBEsol single point of a wire, in VASP (6 atoms): 97 s on 16 vCPUs (Intel Xeon).", "PBEsol single point of a bulk crystal, in VASP (3 atoms): 88 s on 16 vCPUs (Intel Xeon).", "RPBE bands of a wire, in VASP, 2 runs (6 atoms): 273 to 345 s each on 16 vCPUs (AMD EPYC, Intel Xeon).", "RPBE single point of a wire, in VASP, 4 runs (6 atoms): 88 to 302 s each on 16 vCPUs (AMD EPYC, Intel Xeon).", "RPBE single point of a bulk crystal, in VASP (3 atoms): 115 s on 16 vCPUs (AMD EPYC).", "PBEsol bands with spin–orbit coupling of a wire, in VASP (6 atoms): 581 s on 16 vCPUs (AMD EPYC)."]}